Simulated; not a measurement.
{"title": "Diffusion of In through Ni₃Si, by Ni vacancies", "series": ["Guests in Ni₃Si, on the Ni site", "In in silicides, on a metal's site"], "method": "Plane-wave PAW DFT in our DFT code, in a neutral periodic cell of the ideal crystal, of fixed size, at 0 K, with no zero-point energy or spin–orbit coupling. The learned potential PET-MAD-S 1.6 proposed starting structures, and gives none of the values. r²SCAN relaxed them with quicker settings: a 2×2×2 k-mesh, a smearing of 0.2 eV, coarser grids, larger cores for a host's late metals, and plane waves that fade out around 390 eV. r²SCAN's energies are single points at those structures, on a 7×7×7 mesh (interpolated from a coarser one) with that cutoff at 510 eV and a search for lower electronic and magnetic states, and are extrapolated from a smearing of 0.1 eV to none. PBEsol, RPBE and optB86b-vdW gave single points on the coarse mesh, with spin only where r²SCAN has moments and with those structures stretched to each one's own lattice, and take r²SCAN's correction for the mesh.", "search": "The potential found 12 forms and tried 68 paths between them. r²SCAN then made 12 relaxations, screened the saddles that could matter by single points, and made 3 climbing-image elastic bands, from bent starts. No saddle's vibrations were calculated. The search allows one vacancy, within 4.5 Å of the guest, and at most one host atom on a wrong site, so it leaves out clusters of vacancies. This is diffusion through the perfect lattice, while in a real film grain boundaries are often much faster.", "definitions": "The migration barrier is the highest saddle of the lowest path found on which the guest can travel without end, over the defect's lowest form. The pair has to travel as a whole, so the vacancy must also get round the guest, or leave it and come back. A binding energy is positive where the two attract. The activation energies are the highest saddle over the lone guest on its site, with and without the cost of making the vacancy, and hold at low temperature while few guests are paired. But where a vacancy costs less than the binding energy, most guests on these sites are paired in equilibrium, so the one with equilibrium vacancies counts from the pair, and equals the migration barrier. Clusters aren't allowed for. A guest that prefers another sort of site has to pay that difference too. A removed host atom goes to a reservoir at either of two limits. Each is where the host meets that pure element (face-centred cubic Ni; diamond-cubic Si) or, if that comes first, where the other element's vacancies cost nothing. Each method has its own limits, which are named as in r²SCAN. These are outer bounds, which ignore antisites, the host's other compounds and any that the guest would form. A relaxation volume is by how much the defect would swell a free crystal, and directions are on the conventional cell's three axes.", "known_errors": "Against measurements, the main method's activation energies with equilibrium vacancies, taken at a pure element's chemical potential or midway between the two and not at these records' narrower limits, were 51% off on average (2.25 eV, and at worst 101% too high, for Mo in MoSi₂) for 10 cases in TiC, ZrC, NbC, NiAl, MoSi₂, TiSi₂, CoSi₂ and TiN, and 9 were too high. That misses our mark for the values. The other functionals erred alike. The cell's size and the search's limits explain a part. The rest, which wasn't tested, is probably that real samples are off stoichiometry, and diffuse by clusters of defects or along boundaries. So diffusion in a real film may be many decades faster. The barrier wasn't checked apart from the other terms. In tests, a final mesh 1.6 times as dense moved 9 barriers by 0.01 eV on average (0.4% of their size, and 0.03 eV at most), and 21 vacancies' formation energies by 0.03 eV on average (1.4% of their size, and 0.13 eV at most). Cells of twice the size moved 14 barriers by 0.09 eV on average (3.0% of their size, and 0.39 eV at most), and 12 vacancies' formation energies by 0.07 eV on average (2.3% of their size, and 0.29 eV at most). VASP in our DFT code's place moved 7 barriers by 0.01 eV on average (0.3% of their size, and 0.02 eV at most), and 4 vacancies' formation energies by 0.01 eV on average (0.3% of their size, and 0.02 eV at most). The search can miss a lower path or form. Of 53 routes that a test searched again, twice as hard and with other potentials, 4 ended with a saddle or a resting form over 0.1 eV lower, and 2 with one that much higher, by up to 23% of the barrier. Binding energies are less sure in proportion. The denser mesh moved 7 of them by 0.03 eV on average (9% of their size, and 0.06 eV at most), and the larger cells moved 10 by 0.04 eV (10%, and 0.14 eV at most).", "doubts": ["Some of these results are doubtful; see the notes after them."], "host": {"name": "Ni₃Si", "structure": "Cu₃Au type", "space_group": "Pm-3m (221)", "r²SCAN lattice constants, Å": [3.464, 3.464, 3.464], "r²SCAN bulk modulus, GPa": 240, "supercell": "108 sites, at least 10.39 Å from their images", "formation energy, eV per atom": {"r²SCAN": -0.43, "PBEsol": -0.53, "RPBE": -0.43, "optB86b-vdW": -0.45}, "r²SCAN mean Bader charges, e": {"Ni": -0.16, "Si": 0.47}, "r²SCAN chemical potentials, in eV from the pure elements'": {"Ni-rich": {"Ni": 0.0, "Si": -1.74}, "Si-rich": {"Ni": -0.58, "Si": 0.0}}}, "values": {"migration barrier, eV": {"r²SCAN": 1.41, "PBEsol": 1.31, "RPBE": 1.16, "optB86b-vdW": 1.21}, "vacancy's formation energy, eV": {"against pure Ni": {"r²SCAN": 1.57, "PBEsol": 1.7, "RPBE": 1.43, "optB86b-vdW": 1.56}, "Ni-rich": {"r²SCAN": 1.57, "PBEsol": 1.7, "RPBE": 1.43, "optB86b-vdW": 1.56}, "Si-rich": {"r²SCAN": 0.99, "PBEsol": 1.0, "RPBE": 0.86, "optB86b-vdW": 0.96}}, "activation energy with equilibrium vacancies, eV": {"Ni-rich": {"r²SCAN": 2.33, "PBEsol": 2.45, "RPBE": 2.03, "optB86b-vdW": 2.21}, "Si-rich": {"PBEsol": 1.74, "RPBE": 1.46, "optB86b-vdW": 1.6}}, "r²SCAN binding energy of a pair 4.24 Å apart, partly with the quicker settings, eV": 0.04, "the path's highest hop that moves the guest": {"in which": "the guest moves 1.9 Å", "its top over the lowest pair, eV": {"r²SCAN": 0.53, "PBEsol": 0.43, "RPBE": 0.36, "optB86b-vdW": 0.39}}, "directions": "That barrier is for travel in all three dimensions."}, "rates": {"about": "Each is log₁₀ of a rate in s⁻¹, as ν exp(−E/kT) with that functional's energy. ν is 4.6 THz, the frequency in a sine-shaped well of the limiting hop's r²SCAN height, length and mass. That leaves out the entropy and the number of equivalent hops, which can add two or more decades, and an error of 0.1 eV is 0.75 decades at 400 °C.", "one pair's passages over the highest saddle": {"100 °C": {"r²SCAN": -6.3, "PBEsol": -5.1, "RPBE": -3.0, "optB86b-vdW": -3.6}, "400 °C": {"r²SCAN": 2.1, "PBEsol": 2.8, "RPBE": 4.0, "optB86b-vdW": 3.6}, "800 °C": {"r²SCAN": 6.1, "PBEsol": 6.5, "RPBE": 7.2, "optB86b-vdW": 7.0}}}, "the lowest form, in r²SCAN": {"form": "The guest is on a site of Si, 0.42 Å from its centre. Empty or shared site: Ni (2.0 Å from the guest). An atom of Si (2.8 Å from the guest) stands on a site of Ni.", "guest's nearest atoms' distances, Å": {"Ni": [2.45, 2.45, 2.45, 2.45, 2.57, 2.57, 2.67, 2.67, 2.67, 2.67], "Si": [2.83, 3.16, 3.16]}, "guest's Bader volume, Å³": 13.9, "guest's moment, μB": 0.0, "relaxation volume, Å³": 6.5, "atoms around the guest (x y z from it, Å)": "Ni 0.32 1.88 -1.53; Ni 0.32 -1.88 -1.53; Ni -1.53 -1.88 0.32; Ni -1.53 1.89 0.32; Ni -1.56 0.00 2.05; Ni 2.05 0.00 -1.56; Ni 0.29 1.67 2.06; Ni 2.06 1.67 0.29; Ni 0.29 -1.67 2.06; Ni 2.06 -1.67 0.29; Si 2.00 0.00 2.00; Si -3.15 0.00 0.29; Si 0.29 0.00 -3.15; Si 0.30 3.45 0.30; Si 0.30 -3.45 0.30"}, "the highest saddle, in r²SCAN": {"on a hop in which": "an atom of Ni moves 2.26 Å", "that atom's nearest atoms' distances, Å": {"Si": [2.26, 2.26], "Ni": [2.33, 2.34, 2.63, 2.68, 2.8], "In": [2.51]}, "guest's nearest atoms' distances, Å": {"Ni": [2.48, 2.48, 2.49, 2.5, 2.51, 2.54, 2.54, 2.55], "Si": [2.68, 2.68, 2.69, 2.7]}, "guest's Bader charge, e": 0.5, "guest's Bader volume, Å³": 13.2, "guest's moment, μB": 0.0, "relaxation volume, Å³": 9.2, "atoms around the guest (x y z from it, Å)": "Ni -1.77 -0.01 1.73; Ni 1.77 -0.02 1.73; Ni 0.00 -1.76 -1.77; Ni 0.00 1.80 1.73; Ni 0.01 -2.38 0.78; Ni 1.77 0.05 -1.82; Ni -1.77 0.05 -1.82; Ni 0.00 1.81 -1.81; Si -1.86 1.93 -0.06; Si 1.87 1.93 -0.06; Si -2.00 -1.80 -0.09; Si 2.01 -1.80 -0.09; Ni 0.00 -0.03 3.39; Ni -3.46 0.05 -0.06; Ni 3.46 0.05 -0.06; Ni 0.00 3.50 -0.05"}, "path": {"about": "Energies here are r²SCAN's with the quicker settings, over form A, which is the lowest with the final ones. These hops can be repeated without end, and each round advances the guest by 2.45 Å along [0 1 -1] on average.", "forms": {"A": {"energy, eV": 0.0, "form": "The guest is on a site of Si, 0.42 Å from its centre. Empty or shared site: Ni (2.0 Å from the guest). An atom of Si (2.8 Å from the guest) stands on a site of Ni."}, "B": {"energy, eV": 0.11, "form": "The guest is on a site of Ni, 0.28 Å from its centre. Empty site: Ni (2.2 Å from the guest)."}, "C": {"energy, eV": 0.68, "form": "The guest is on a site of Ni, 0.03 Å from its centre. Empty site: Ni (3.5 Å from the guest)."}, "D": {"energy, eV": 0.6, "form": "The guest is on a site of Ni, 0.05 Å from its centre. Empty site: Ni (3.4 Å from the guest)."}}, "hops": [{"from": "B", "to": "C", "in which": "an atom of Ni moves 2.26 Å", "top, eV": 1.42}, {"from": "C", "to": "B", "in which": "an atom of Ni moves 2.26 Å", "top, eV": 1.42}, {"from": "B", "to": "D", "in which": "an atom of Ni moves 2.31 Å", "top, eV": 1.39}, {"from": "D", "to": "B", "in which": "an atom of Ni moves 2.31 Å", "top, eV": 1.39}, {"from": "B", "to": "B", "in which": "the guest moves 1.9 Å", "top, eV": 0.53}]}, "notes_on_the_results": {"doubts": ["A host atom's hop limits the path, and atoms can take wrong sites well under its top. Cycles with two host atoms on wrong sites weren't tried, so the barrier is an upper bound.", "The host's atoms are arranged otherwise in the lowest pair than round the lone vacancy. The other methods take r²SCAN's choice for each, which may itself make their binding energies differ."]}, "run_times": ["r²SCAN relaxation of the perfect supercell, in our DFT code (108 atoms): 38 s on 16 vCPUs (AMD EPYC).", "r²SCAN single points at the full cutoff, on the fine mesh with a search for lower electronic states, and on the coarse mesh, in our DFT code, 7 runs (107 to 108 atoms): 41 to 80 s each on one H100.", "single points in PBEsol, RPBE, optB86b-vdW, in our DFT code, 4 runs (107 to 108 atoms): 11 to 28 s each on one H100.", "relaxations of a reference crystal or molecule in each functional, in our DFT code, 8 runs (1 to 8 atoms): 6 to 20 s each on 8 vCPUs (AMD EPYC).", "a search for forms and paths with the learned potential PET-MAD-S 1.6, which only proposes structures (107 atoms): 592 s on 8 vCPUs (Intel Xeon).", "a stretch of the search for the lowest path, which is many r²SCAN relaxations and elastic bands, in our DFT code (107 atoms): 61 s on one H100.", "a search for single sites' forms with the learned potential PET-MAD-S 1.6, which only proposes structures, 2 runs (107 to 108 atoms): 186 to 270 s each on 4 vCPUs (AMD EPYC, Intel Xeon).", "r²SCAN relaxations of one site, in our DFT code, 2 runs (107 to 108 atoms): 83 to 102 s each on 8 vCPUs (AMD EPYC, Intel Xeon Platinum 8488C)."]}